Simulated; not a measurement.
{"formula": "NaAuIn2", "space_group": "Cmcm", "property": "surface energy and work function", "of": {"face": "(1 0 0)", "termination": "NaAuIn2, with NaAuIn2 at 2.24 Å beneath it as cut"}, "method": {"name": "r²SCAN on a slab", "program": "dft", "known_error": "In our r²SCAN tests, work functions were 0.2 eV too low on average and up to 0.7 (37 faces of 16 crystals), and five elements' mean surface energies within 21% of measurement; compounds' are untested."}, "notes": ["The surface stress is rough: in our test on one face of a metal, it went from 0.8 to 1.9 N/m with the mesh and the thickness.", "The cut breaks 19.4 Na–In (3.36 to 3.50 Å), 9.7 Au–In (2.85 Å), 4.8 In–In (3.32 Å) and 4.8 Na–Au (3.17 Å) bonds per nm², for the two new faces together.", "The slab is bare and stoichiometric. A learned potential (PET-OMat) chose its cut and starting positions, from which r²SCAN relaxed it. A reconstruction may have been missed, and no other thickness was tried.", "The values leave out spin–orbit coupling."], "structure": {"cell": {"a": 4.487, "b": 10.437, "c": 7.905}, "sites": [["Na", "4c", 0, 0.0692, 0.25], ["Au", "4c", 0, 0.7837, 0.25], ["In", "8f", 0, 0.3605, 0.0522]], "relaxed_in": "r²SCAN", "starting_structure": "a calculated one from the Materials Project", "slab": {"atoms": 40, "thickness_A": 11.2, "surface_cell": {"a": 7.91, "b": 10.44, "gamma": 90.0}}}, "values": {"surface_energy_J_per_m2": 0.69, "work_function_eV": 3.76, "tensile_surface_stress_averaged_over_directions_N_per_m": 0.3, "outer_atoms_move_out_from_slab_middle_A": {"Na": -0.02, "Au": -0.2, "In": 0.07}}, "ground_state": {"method": "r²SCAN", "program": "dft", "energy_above_hull_meV_per_atom": 0, "magnetic_order": "none"}, "run_times": {"this_property": ["The learned potential PET-OMat, first guess at the structure, which DFT may not use (8 atoms): 9 s on 4 vCPUs (Intel Xeon).", "The learned potential PET-OMat, screening and relaxations of candidate slabs, 3 runs (at most 112 atoms): from 24 s (1 face) to 3.0 min (14 faces) on 16 vCPUs (AMD EPYC), summing to 3.9 min.", "r²SCAN relaxation in a fixed cell, 4 runs (cell with vacuum): from 31 s (16 atoms, 81 k-points, 5 steps) to 44 s (32 atoms, 35 k-points, 5 steps) on 16 vCPUs, summing to 2.4 min.", "r²SCAN single point, 8 runs: from 7 s (8 atoms, 1,183 k-points) to 46 s (32 atoms, 70 k-points, cell with vacuum) on 16 vCPUs (AMD EPYC), summing to 2.7 min.", "Together these used 2.4 vCPU-hours.", "These runs were for 4 cuts of its faces together."]}}